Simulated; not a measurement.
{"formula": "Ti5VC6", "space_group": "C2/m", "property": "optical response and colour of a metal", "method": {"name": "r²SCAN", "program": "dft", "known_error": "In our tests on 21 metals, its reflectance near 633 nm missed the measured one by 4 percentage points in the median, but by 19 to 28 in copper, TiN and AuAl₂, and in an earlier test by 38 in VN."}, "notes": ["The spectrum is that of independent particles, without local fields or spin–orbit coupling. The free electrons' damping isn't calculated, but taken as 0.1 eV. The transitions between bands are smeared by 0.1 eV, and their lifetimes, which would smooth peaks and dips, are left out.", "A reflectance is a flat surface's at normal incidence, and the colour is that of its mirror reflection in daylight. They and ε are means over polarisations. The film is free-standing and has that mean ε, and the sunlight is AM1.5G. The sphere is far smaller than the wavelength, and a value for a range is a mean over photon energy.", "The lowest plasmon is taken as the first energy at which ε₁ rises through zero with an ε₂ under 2, or under 5 if that zero is sharp. The strongest peak of energy loss can lie far higher. Over 8 eV ε₁ often grazes zero, so the plasmon can be many eV wide, and another zero could have counted. Its energy hasn't been tested against measurement."], "values": {"unscreened_plasma_energy_of_free_electrons_eV": 4.27, "least_unscreened_plasma_energy_over_polarisations_eV": 4.13, "polarisation_of_plasmon_and_onset": "none, as they are those of the mean ε", "lowest_plasmon_eV": 12.15, "interband_onset_eV": null, "reflectance_percent": {"450 nm": 52, "550 nm": 48, "633 nm": 48, "650 nm": 48}, "permittivity_at_633_nm": {"ε1": 11, "ε2": 20}, "interband_ε2": {"0.5 eV": 18, "0.75 eV": 11, "1 eV": 11, "1.25 eV": 13, "1.5 eV": 17, "2 eV": 19, "3 eV": 18, "5 eV": 11}, "colour_CIELAB": {"L*": 75, "a*": 1, "b*": -3, "C*": 3}, "sunlight_absorbed_by_an_opaque_piece_percent": 50, "daylight_through_a_10_nm_film_percent": 22, "width_of_hyperbolic_range_eV": 0.0, "absorption_of_a_small_sphere_in_water_um2_per_um3": {"400 to 700 nm": 10, "700 to 1350 nm": 5.1}, "mean_interband_ε2_from_800_to_2500_nm": 13}, "structure": {"cell": {"a": 5.259, "b": 9.108, "c": 5.26, "beta": 109.47}, "sites": [["Ti", "2a", 0, 0, 0], ["Ti", "4g", 0, 0.333, 0], ["Ti", "4h", 0, 0.1665, 0.5], ["V", "2d", 0, 0.5, 0.5], ["C", "4i", 0.2537, 0, 0.7474], ["C", "8j", 0.2466, 0.3356, 0.7465]], "relaxed_in": "r²SCAN", "starting_structure": "a calculated one from the Alexandria database"}, "ground_state": {"method": "r²SCAN", "program": "dft", "energy_above_hull_meV_per_atom": 6, "magnetic_order": "none"}, "notes_on_the_results": {"notes": ["The free electrons' plasma energy is 4.27 eV (4.3 perpendicular to the bc plane, 4.3 along c and 4.1 along b). The mean ε₁ first rises through zero at 0.92 eV, but with an ε₂ of 14 that is too damped to count as a plasmon. The lowest zero that is sharp, or has little loss, is the plasmon at 12.15 eV.", "Up to 8 eV, the mean ε₂ of the transitions between bands has local peaks of 22 at 2.6 eV and 8.8 at 7.4 eV. It is already over 1 at 0.3 eV, the lowest energy that is looked at, so no onset is given. A clear window, in which it stays under 1 just above the plasmon, is looked for only where the plasmon lies under 5 eV.", "Between 0.5 and 5 eV, a small sphere of it in water absorbs with its most prominent peak at 0.92 eV, where its cross-section for each volume is 6.8 μm² per μm³ and ε is −1.3 + 13i for the polarisation that absorbs most. By 5 eV that cross-section has risen further, to 43. The sphere's plasmon needs ε₁ near −3.5 and a small ε₂.", "From 4.80 eV to 5.12 eV, ε₁ is negative for one polarisation and positive for another, and that is the widest of several such stretches. But to count as hyperbolic it has to be larger in size than ε₂ in both, and no such range is 0.05 eV wide. Within that stretch it comes nearest at 4.96 eV, where ε is −0.26 + 12i at 10° from c and 0.32 + 12i along b."]}, "run_times": {"this_property": ["r²SCAN single point with independent-particle optics (12 atoms, 8×8×8 k-mesh, 71 empty bands): 4.5 min on 16 vCPUs (AMD EPYC)."]}}